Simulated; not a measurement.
{"formula": "YPdSn3", "space_group": "Cmmm", "property": "Mössbauer parameters", "of": {"nucleus": "119Sn"}, "method": {"name": "r²SCAN", "program": "dft", "known_error": "In our tests its isomer shifts missed 27 measured ones by 0.12 mm/s on average, and its splittings were typically a quarter off, and too large for tin(II)."}, "notes": ["The parameters are for atoms at rest. Velocities are for the γ ray of 23.87 keV. The splitting has the sign of eQVzz, for the excited level's tabulated quadrupole moment Q of −132 mb (Stone, IAEA, INDC(NDS)-0833, 2021). A site's number counts its element's sites in the structure's order.", "The isomer shift is against CaSnO₃ or SnO₂, from the density at the nucleus by a straight line that is fitted to the measured shifts of 27 sites. How well it ranks similar crystals hasn't been tested.", "Spin–orbit coupling is left out, which can move the gradients at and beside Sn. In our tests it moved some heavy elements' by next to nothing, and Bi's in Bi₂Se₃ by over half.", "The remaining notes are on the crystal's structure and ground state.", "r²SCAN puts grey tin, the reference for Sn, about 0.1 eV per atom too far below white tin, the metal (against the real difference in Mehl et al., arXiv:2010.07168). So a metal's formation energy can be about 0.1 eV too high for each Sn atom, as our fit to measured intermetallics also finds, with a wide scatter. That changes its energy above the hull only where elemental Sn is a competing phase."], "values": {"sites": {"Sn1": {"isomer_shift_mm_per_s": 1.92, "quadrupole_splitting_mm_per_s": -1.0, "Vzz_1e21_V_per_m2": 12.0, "asymmetry": 0.22, "Vzz_axis": "along a"}, "Sn2": {"isomer_shift_mm_per_s": 1.92, "quadrupole_splitting_mm_per_s": -0.79, "Vzz_1e21_V_per_m2": 9.4, "asymmetry": 0.27, "Vzz_axis": "along c"}, "Sn3": {"isomer_shift_mm_per_s": 1.76, "quadrupole_splitting_mm_per_s": -0.9, "Vzz_1e21_V_per_m2": 10.3, "asymmetry": 0.57, "Vzz_axis": "along a"}}, "mean_isomer_shift_mm_per_s": 1.87}, "structure": {"cell": {"a": 4.544, "b": 24.497, "c": 4.439}, "sites": [["Y", "4i", 0, 0.1668, 0], ["Pd", "4j", 0, 0.3855, 0.5], ["Sn", "4i", 0, 0.4422, 0], ["Sn", "4j", 0, 0.0586, 0.5], ["Sn", "4j", 0, 0.2821, 0.5]], "relaxed_in": "r²SCAN", "starting_structure": "a guess, made by putting other elements into a known structure and scaling its cell"}, "ground_state": {"method": "r²SCAN", "program": "dft", "energy_above_hull_meV_per_atom": 60, "magnetic_order": "none"}, "notes_on_the_results": {"notes": ["By Löwdin's projections, Sn1's valence shell holds 1.39 s and 2.69 p electrons, of which the p orbital along the axis of Vzz holds 0.84 electrons, and the two across it 0.92 each on average; Sn2's valence shell holds 1.39 s and 2.70 p electrons, of which the p orbital along the axis of Vzz holds 0.86 electrons, and the two across it 0.92 each on average; Sn3's valence shell holds 1.33 s and 3.01 p electrons, of which the p orbital along the axis of Vzz holds 0.87 electrons, and the two across it 1.07 each on average. These counts move charge from anions to cations, so they compare only between sites with like neighbours, and to about 0.03 electron. In our tests an imbalance of under 0.2 electron followed the gradient poorly. In a few test crystals an s electron was worth about +3.6 mm/s of shift, and a p electron −0.4."]}, "run_times": {"this_property": ["r²SCAN single point with electric field gradients, 2 runs (10 atoms): 30 s (800 k-points) and 34 s (1,600 k-points) on 16 vCPUs (Intel Xeon).", "r²SCAN single point (10 atoms, 336 k-points): 1.7 min on 4 vCPUs (Intel Xeon).", "Together these used 24 vCPU-minutes."]}}